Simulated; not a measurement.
{"formula": "ScRh3Zn2", "space_group": "P-3m1", "property": "electric field gradients and quadrupole couplings", "method": {"name": "r²SCAN", "program": "dft", "known_error": "In our tests on 74 crystals, 83 quadrupole couplings of various elements lay typically 10% from the measured ones, and within 25% four times in five, though small ones can be far off."}, "notes": ["The gradients are for atoms at rest. Vzz is the tensor's principal value of largest size. A coupling is the size of eQVzz/h, for the isotope's tabulated quadrupole moment Q (Stone, IAEA, INDC(NDS)-0833, 2021). A site's number counts its element's sites in the structure's order."], "caution": "Some of these results are doubtful; see the notes after them.", "values": {"sites": {"Sc": {"Vzz_1e21_V_per_m2": 0.61, "asymmetry": 0.0, "Vzz_axis": "along c (towards a neighbouring Rh)", "isotope": "45Sc", "quadrupole_coupling_size_MHz": 3.24, "highest_NQR_line_MHz": 0.694}, "Rh1": {"Vzz_1e21_V_per_m2": 7.17, "asymmetry": 0.0}, "Rh2": {"Vzz_1e21_V_per_m2": -1.4, "asymmetry": 0.0}, "Zn": {"Vzz_1e21_V_per_m2": -0.42, "asymmetry": 0.0, "isotope": "67Zn", "quadrupole_coupling_size_MHz": 1.23, "highest_NQR_line_MHz": 0.368}}}, "structure": {"cell": {"a": 4.335, "c": 5.247}, "sites": [["Sc", "1a", 0, 0, 0], ["Rh", "1b", 0, 0, 0.5], ["Rh", "2d", "1/3", "2/3", 0.1822], ["Zn", "2d", "1/3", "2/3", 0.6729]], "relaxed_in": "r²SCAN", "starting_structure": "a calculated one from the Alexandria database"}, "ground_state": {"method": "r²SCAN", "program": "dft", "energy_above_hull_meV_per_atom": 0, "magnetic_order": "none"}, "notes_on_the_results": {"notes": ["At Rh1, Rh2 and Zn, a coarser mesh of k-points may change the gradient by up to a quarter, or by 0.04 × 10²¹ V/m² where it is small."]}, "run_times": {"this_property": ["r²SCAN single point with electric field gradients (6 atoms, 5,808 k-points): 15 s on 16 vCPUs (AMD EPYC).", "r²SCAN single point with electric field gradients (6 atoms, 2,304 k-points): 20 s on 4 vCPUs (AMD EPYC).", "Together these used 5.3 vCPU-minutes."]}}